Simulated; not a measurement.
{"formula": "V3MnIr6", "space_group": "P2_1/m", "property": "orbital make-up of the electronic states", "method": {"name": "r²SCAN, with Löwdin's projections of the states", "program": "our DFT code", "known_error": "In our tests on 61 crystals, our DFT code and VASP agreed within 0.05 eV on a centre and 1 point on a share nine times in ten, but another choice of orbitals often changes a share by 10 to 60% of itself, and typically moves a centre by 0.1 eV, or by 0.3 for an early metal's d and 0.7 for a metal's p."}, "notes": ["Our DFT code projects the states on free atoms' orbitals, made orthogonal by Löwdin's method, and our own script averages over energy, so counts and shares are approximate.", "A shell's centre is the mean energy of the middle 80% of its filled states, over all its element's atoms, and its marks are the means around their 10% and 90% points. Its count includes its share of the bonds, so a formally empty shell has one too.", "Energies are from the Fermi level, and states are counted down to −12 eV, or −17 for V 3d. A shell may have gaps between its marks, so its centre is a mean and needn't be a level. Weight in a distant band can pull a mark far out, and the centre too.", "Densities of states are of both spins, and are converged to about 5%, except beside narrow peaks and in dips. Those at the Fermi level are averaged over about 0.1 eV, so beside a steep edge they take in its tail.", "The rest of the states lies in shells that aren't named, such as most elements' outer s, or in no orbital, as between the atoms. Most metals' empty p shells aren't projected on, so their neighbours' counts and shares take in part of that weight.", "These states are calculated without spin–orbit coupling, which would split Ir 5d.", "The remaining notes are on the crystal's structure and ground state.", "r²SCAN can give a metal moments that are too large, or that the real one lacks, and can choose the wrong order."], "structure": {"cell": {"a": 7.211, "b": 4.314, "c": 9.443, "beta": 110.48}, "sites": [["V", "2e", 0.0928, 0.25, 0.2271], ["V", "2e", 0.3008, 0.25, 0.0274], ["V", "2e", 0.6823, 0.25, 0.6318], ["Mn", "2e", 0.8953, 0.25, 0.4325], ["Ir", "2e", 0.0889, 0.25, 0.728], ["Ir", "2e", 0.2926, 0.25, 0.5264], ["Ir", "2e", 0.4966, 0.25, 0.8323], ["Ir", "2e", 0.4956, 0.25, 0.3282], ["Ir", "2e", 0.7014, 0.25, 0.1325], ["Ir", "2e", 0.8902, 0.25, 0.929]], "relaxed_in": "r²SCAN", "starting_structure": "a calculated one from the Alexandria database"}, "values": {"filled_shells": {"V 3d": {"electrons_per_atom": 3.9, "centre_eV": -2.27, "lower_mark_eV": -5.5, "upper_mark_eV": -0.4}, "Mn 3d": {"electrons_per_atom": 5.6, "centre_eV": -2.86, "lower_mark_eV": -5.1, "upper_mark_eV": -0.9}, "Ir 5d": {"electrons_per_atom": 7.9, "centre_eV": -3.66, "lower_mark_eV": -6.1, "upper_mark_eV": -1.1}}, "states_at_the_fermi_level_per_eV_per_atom": 0.58, "mean_states_per_eV_per_atom_in_ranges_from_the_fermi_level": {"−1.5 to 0 eV": 0.94, "−0.3 to 0 eV": 0.68, "0 to 0.3 eV": 0.51, "0 to 1.5 eV": 0.87}, "shares_at_the_fermi_level_percent": {"V 3d": 40, "Ir 5d": 37, "Mn 3d": 7, "the rest": 15}, "states_at_the_fermi_level_per_eV_per_atom_of_its_element": {"V 3d": 0.78, "Mn 3d": 0.43, "Ir 5d": 0.36}}, "ground_state": {"method": "r²SCAN", "program": "our DFT code", "energy_above_hull_meV_per_atom": 46, "magnetic_order": "antiferromagnetic"}, "notes_on_the_results": {"notes": ["Within 1.5 eV of the Fermi level the density of states, per eV and atom and averaged over about 0.1 eV, is highest (1.12) at +1.25 eV. Within 1.5 eV of the Fermi level it is lowest (0.52) at +0.20 eV."]}, "run_times": {"this_property": ["Our DFT code, r²SCAN single point with density of states (40 atoms, 96 k-points, 600-point k-mesh for the density of states, spin-polarised): 11 min on 16 vCPUs (Intel Xeon)."]}}